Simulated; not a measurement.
{"formula": "MgV4O9", "space_group": "P4/n", "property": "Raman spectrum", "method": {"name": "harmonic modes at Γ, from force constants by displacements in r²SCAN+U, and Raman tensors by perturbation theory in PBEsol, with Placzek's formula for a powder's areas at 532 nm and 300 K, off resonance", "program": "The DFT code, with our own scripts for the modes, their symmetries and their areas", "known_error": "In our tests on 11 magnets with a gap, ten of them with a U, half of 62 measured Raman lines were met within 1.2%, and nine in ten within 3.8%."}, "notes": ["Strongest means of largest area. Widths aren't calculated, and a narrow line may stand taller.", "At third order the DFT code takes a magnet only in a GGA without a U, whose gap is usually far too narrow, and the response may then be several times too large. So the lines' areas, the permittivity and any longitudinal frequency are unsettled, and nothing that rests on them counts as a value.", "Only a few kinds of bond are examined in naming a mode's motion, so it may also stretch others.", "Scattering by magnons is left out.", "The remaining notes are on the crystal's structure and ground state.", "r²SCAN+U can choose the wrong magnetic order, or give one to a crystal that really has none.", "A U can give moments to a compound with one d electron that really has none, as it does the metal SrVO₃, and VO₂, whose ions really pair."], "caution": "Some of these results are doubtful; see the notes after them.", "values": {"lines_allowed_by_symmetry": 31, "strongest_line_cm-1": null, "strongest_line_percent_of_area": null, "strongest_line_efficiency_1e-9_per_cm_per_sr": null, "total_efficiency_1e-9_per_cm_per_sr": null, "lines": [{"frequency_cm-1": 64, "symmetry": "Bg", "area_percent_of_strongest": null, "kinetic_energy_and_motion": "O 80%, V 20%"}, {"frequency_cm-1": 123, "symmetry": "Ag", "area_percent_of_strongest": null, "kinetic_energy_and_motion": "V 39%, O 37%, Mg 23%"}, {"frequency_cm-1": 141, "symmetry": "Eg", "area_percent_of_strongest": null, "kinetic_energy_and_motion": "O 47%, V 32%, Mg 21%"}, {"frequency_cm-1": 168, "symmetry": "Bg", "area_percent_of_strongest": null, "kinetic_energy_and_motion": "O 50%, V 50%"}, {"frequency_cm-1": 179, "symmetry": "Eg", "area_percent_of_strongest": null, "kinetic_energy_and_motion": "Mg 43%, V 29%, O 27%"}, {"frequency_cm-1": 201, "symmetry": "Eg", "area_percent_of_strongest": null, "kinetic_energy_and_motion": "O 50%, Mg 30%, V 20%"}, {"frequency_cm-1": 203, "symmetry": "Ag", "area_percent_of_strongest": null, "kinetic_energy_and_motion": "O 64%, Mg 20%, V 15%"}, {"frequency_cm-1": 221, "symmetry": "Ag", "area_percent_of_strongest": null, "kinetic_energy_and_motion": "Mg 53%, O 31%, V 16%"}, {"frequency_cm-1": 259, "symmetry": "Eg", "area_percent_of_strongest": null, "kinetic_energy_and_motion": "O 66%, V 34%"}, {"frequency_cm-1": 265, "symmetry": "Bg", "area_percent_of_strongest": null, "kinetic_energy_and_motion": "V 57%, O 43%"}, {"frequency_cm-1": 266, "symmetry": "Ag", "area_percent_of_strongest": null, "kinetic_energy_and_motion": "O 66%, V 32%"}, {"frequency_cm-1": 277, "symmetry": "Eg", "area_percent_of_strongest": null, "kinetic_energy_and_motion": "O 63%, V 35%"}, {"frequency_cm-1": 297, "symmetry": "Bg", "area_percent_of_strongest": null, "kinetic_energy_and_motion": "O 83%, V 17%"}, {"frequency_cm-1": 319, "symmetry": "Ag", "area_percent_of_strongest": null, "kinetic_energy_and_motion": "V 54%, O 46%"}, {"frequency_cm-1": 333, "symmetry": "Bg", "area_percent_of_strongest": null, "kinetic_energy_and_motion": "O 74%, V 26%"}, {"frequency_cm-1": 338, "symmetry": "Eg", "area_percent_of_strongest": null, "kinetic_energy_and_motion": "V 55%, O 45%"}, {"frequency_cm-1": 368, "symmetry": "Bg", "area_percent_of_strongest": null, "kinetic_energy_and_motion": "O 84%, V 16%"}, {"frequency_cm-1": 390, "symmetry": "Ag", "area_percent_of_strongest": null, "kinetic_energy_and_motion": "V 62%, O 38%"}, {"frequency_cm-1": 444, "symmetry": "Eg", "area_percent_of_strongest": null, "kinetic_energy_and_motion": "O 74%, V 26%"}, {"frequency_cm-1": 451, "symmetry": "Ag", "area_percent_of_strongest": null, "kinetic_energy_and_motion": "O 56%, V 43%"}, {"frequency_cm-1": 466, "symmetry": "Bg", "area_percent_of_strongest": null, "kinetic_energy_and_motion": "O 57%, V 43%"}, {"frequency_cm-1": 480, "symmetry": "Eg", "area_percent_of_strongest": null, "kinetic_energy_and_motion": "O 75%, V 24%"}, {"frequency_cm-1": 482, "symmetry": "Bg", "area_percent_of_strongest": null, "kinetic_energy_and_motion": "O 59%, V 41%"}, {"frequency_cm-1": 542, "symmetry": "Ag", "area_percent_of_strongest": null, "kinetic_energy_and_motion": "O 99%"}, {"frequency_cm-1": 570, "symmetry": "Eg", "area_percent_of_strongest": null, "kinetic_energy_and_motion": "O 92%"}, {"frequency_cm-1": 608, "symmetry": "Ag", "area_percent_of_strongest": null, "kinetic_energy_and_motion": "O 88%"}, {"frequency_cm-1": 699, "symmetry": "Bg", "area_percent_of_strongest": null, "kinetic_energy_and_motion": "O 93%; stretches V–O"}, {"frequency_cm-1": 713, "symmetry": "Eg", "area_percent_of_strongest": null, "kinetic_energy_and_motion": "O 86%"}, {"frequency_cm-1": 952, "symmetry": "Bg", "area_percent_of_strongest": null, "kinetic_energy_and_motion": "O 76%, V 24%; stretches V–O"}, {"frequency_cm-1": 977, "symmetry": "Eg", "area_percent_of_strongest": null, "kinetic_energy_and_motion": "O 76%, V 24%; stretches V–O"}, {"frequency_cm-1": 1015, "symmetry": "Ag", "area_percent_of_strongest": null, "kinetic_energy_and_motion": "O 74%, V 26%; stretches V–O"}], "optical_modes_by_where_symmetry_allows_them": {"Raman": "10Ag + 10Bg + 11Eg", "infrared": "10Au + 10Eu", "neither Raman nor infrared": "9Bu"}, "mean_electronic_permittivity_in_PBEsol": null}, "structure": {"origin_choice": 2, "cell": {"a": 8.165, "c": 4.821}, "sites": [["Mg", "2c", 0.25, 0.25, 0.317], ["V", "8g", 0.0338, 0.6584, 0.1401], ["O", "2a", 0.25, 0.75, 0], ["O", "8g", 0.0138, 0.3164, 0.5376], ["O", "8g", 0.0472, 0.1455, 0.0426]], "relaxed_in": "r²SCAN+U (U = 1 eV on V)", "starting_structure": "a calculated one from the Alexandria database"}, "ground_state": {"method": "r²SCAN+U", "program": "dft", "energy_above_hull_meV_per_atom": 57, "magnetic_order": "antiferromagnetic"}, "notes_on_the_results": {"notes": ["Those differ slightly, which adds to the error of any difference between the runs, and can by itself fail a check.", "By the unsettled areas, the line of largest area, at 1015 cm⁻¹ and of symmetry Ag, has an efficiency of 2926 × 10⁻⁹ per cm and steradian, and 22% of the area of all the lines. Together, they have 13258 × 10⁻⁹ per cm and steradian.", "In the vibration at 1015 cm⁻¹, with the largest move of an atom taken as 0.1 Å, the first-order changes of length include −0.01 to +0.13 Å for V–O (1.61 to 1.93 Å long, and changing most at 1.61), −0.07 to −0.01 Å for Mg–O (2.27 to 2.28 Å long) and −0.04 to +0.01 Å for V–V (2.97 to 3.44 Å long, and changing most at 3.03).", "For the three strongest lines by the unsettled areas, the sites with at least 15% of the kinetic energy are: O2 (73%) and V (26%) in the Ag line at 1015 cm⁻¹; O2 (74%) and V (20%) in the Bg line at 64 cm⁻¹; O3 (54%) and V (43%) in the Ag line at 451 cm⁻¹. An element's sites are numbered in the structure's order.", "With a least direct gap of only 0.91 eV in PBEsol, the Raman strengths are rough, and in our test a gap of 1.2 eV gave ZnO the wrong strongest line. They grow fast as a gap narrows, so any error in the gap shows in them, and a laser of 2.33 eV that is near the real gap, or above it, gives other strengths, by resonance.", "A separate calculation of its harmonic spectrum, by frozen waves, found no imaginary mode at its own wavevectors."]}, "run_times": {"this_property": ["r²SCAN+U finite-difference Γ-point phonons with their ground state (28 atoms, 48 k-points, spin-polarised): 22 min on 16 vCPUs (AMD EPYC).", "PBEsol single point (28 atoms, 45 k-points, spin-polarised): 27 s on 4 vCPUs (Intel Xeon).", "PBEsol DFPT Raman tensors and χ⁽²⁾ with their ground state (28 atoms, 45 k-points, 96-point k-mesh for the field's response in a reduced basis, spin-polarised): 31 min on 16 vCPUs (Intel Xeon).", "PBEsol single point (28 atoms, 45 k-points, spin-polarised): 48 s on 4 vCPUs (Intel Xeon).", "PBEsol single point (28 atoms, 128 k-points, spin-polarised): 44 s on 16 vCPUs (Intel Xeon).", "PBEsol single point with band energies, 2 runs (28 atoms, 128 k-points, spin-polarised): 67 s (bands at 25 k-points) and 1.9 min (bands at 77 k-points) on 16 vCPUs (Intel Xeon).", "Together these used 15 vCPU-hours."]}}